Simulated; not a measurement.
{"property": "capture of carriers at a defect's level", "host": "monoclinic HfO₂", "formula": "HfO2", "space_group": "P2_1/c", "defect": "Mg on a site of Hf next to Sc on a site of Hf", "symbol": "Mg_Hf–Sc_Hf", "level": "(+2/+1)", "series": ["Capture at the levels of Mg_Hf–Sc_Hf in monoclinic HfO₂", "Capture at the (+2/+1) level of Mg_Hf in monoclinic HfO₂, alone and with a neighbouring defect", "Capture at the (+2/+1) level of Sc_Hf in monoclinic HfO₂, alone and with a neighbouring defect"], "method": "Every value is calculated by DFT, and not measured, in our plane-wave PAW DFT code. Each is under its method's name: the screened hybrid HSE06; DD-r²SCAN, which is r²SCAN with a share of 1/ε∞ = 0.22 of unscreened exact exchange; the middle-range hybrid HISS; or plain r²SCAN, whose gap is too narrow. The cell has 144 sites, on r²SCAN's lattice, with one mean-value k-point and smooth cutoffs centred on 510 eV (HSE06 and HISS) and 540 eV (DD-r²SCAN and r²SCAN). Each charge's start came from a search of many sites, shapes and spins in r²SCAN and HSE06, on an earlier build. HSE06 relaxed those starts. To find two states that a downhill path joins, one charge's structure is then given the other charge and relaxed. Each method relaxed both states at those spins, and followed each along the line through the minima, with closed shells kept unpolarised. Lower electronic states were searched for at both minima's structures, and not at the other points. The points take a looser SCF tolerance than the default, which moved a test's energy by under 0.2 meV. Where the carrier leaves its orbital on the defect, the difference of the two curves is extended as a straight line. Levels have Kumagai and Oba's correction (Phys. Rev. B 89, 195205), and count from that method's own band edges. The ions beyond the cell are added, as a second vibration that a point charge displaces, to the relaxation energies, Huang–Rhys factors, light, barriers and cross-sections. Cross-sections follow Alkauskas, Yan and Van de Walle (Phys. Rev. B 90, 075202), on each method's anharmonic curves. All take HSE06's electron–phonon coupling with the bands within 26 meV of the edge, uncorrected for the cell's charge, and a point charge's Sommerfeld factor at HSE06's harmonic mean mass. That analysis is by our own code. There is no spin–orbit coupling, dispersion term, vibrational entropy or narrowing of the gap by vibrations.", "lab_check": {"result": "This kind missed most of the marks that were set before it was compared with measurements. Only its levels passed. The figures are HSE06's, mostly for Si, Ge and GaN, and no gate oxide or silicon nitride was checked.", "levels": "Passed in HSE06 and DD-r²SCAN, and missed in the other two. 55 of 57 were found, and missed by 0.13 eV on average (10% of the gap), and by up to 0.67. DD-r²SCAN's missed by 0.13, HISS's by 0.18 and r²SCAN's by 0.28. Differences within a host missed by 0.14 eV, which is 90% of their mean size, though those over 0.2 eV had the right sign in 93% of pairs. The only three in oxides (Ga₂O₃ and ZnO) were all about 0.4 eV too shallow (34 to 71% of their depth). HSE06's gaps of GaN and AlN are 8% too narrow, and the other hybrids' 5 to 16% too wide. Oxides' gaps may be further off.", "relaxation_energies": "Missed. 20 were too large by 0.17 eV on average (53% of the measured mean), as an offset and not a factor, and the other hybrids' were larger still. In GaN about 0.07 eV of that comes from how the measured ones are defined. Changes within a host were good to 28%, and those over 0.1 eV had the right sign in 96% of pairs. Ten phonon energies were 37% too low, largely as they leave out the ions beyond the cell.", "light": "Missed. All 16 energies were too low, by 0.45 eV on average (17%; DD-r²SCAN's missed by 12% and HISS's by 11%) and by up to 1.3 in ZnO, though changes over 0.2 eV within a host all had the right sign. Ten widths in GaN were within 11% on average, but their order was unreliable.", "cross_sections": "Missed badly. 30 of 44 got a value. The 16 that release under three times their relaxation energy were off by a median factor of 10, and by up to 10⁵. The other 14 were off by a median factor of about 6,000, and by up to 10¹⁰ or more, nearly all too low, as were all 7 at attractive centres.", "barriers": "Missed. The cross-sections' own had a value for only 11, which missed by 0.02 eV on average, or as much as their size. Of the 16 classical barriers on the curves, 8 were under 0.1 eV, and the rest were 0.12 to 2.3 eV. So a high barrier or a small cross-section here doesn't show that the real capture is slow."}, "known_error": "A random sample, of 69 levels of 25 defects, was repeated in HSE06 in a cell about twice as large, at one k-point. In gaps over 2 eV the levels moved by 0.3% of the gap on average, the relaxation energies by 1.5% of their mean and the barriers by 5% of theirs. In narrower gaps those were 1.3%, 7% and 27%, the last mostly in a few cases. Cross-sections typically moved under twofold, but at worst by over 10⁵ (in Ge). By the later, fuller set of those repeats, about one in nine distances between the minima, and one in seven Huang–Rhys factors, moved by 10% or more. Searching 26 crossings in all coordinates changed their barriers by about 20% of their mean, and lowered 5 by over 0.1 eV. In a small cell, VASP's HSE06 repeated 172 sums of the two relaxation energies to 0.3% of their mean in the wider gaps, and to 0.5% in the narrower. In one more it ended in another electronic state, and was 55% higher. A barrier that rests on an extended curve is rough. Searching 61 defects again, with three times the random moves, found a lower state at 7 of their 183 stable charges (4%).", "definitions": "Q is the mass-weighted distance along the straight line from the higher charge's minimum (x = 0) to the lower's (x = 1). A charge's relaxation energy is its energy at the other's structure above its own minimum. Its phonon energy is from the cell's curvature along Q about that minimum, and its Huang–Rhys factor counts the phonons in its relaxation. A barrier on the curves is the least classical energy at which the two states meet, with the carrier at its band's edge. Tunnelling or a crossing off the line can make a real activation energy far lower, and a repulsive centre's field adds to it. Marcus's is (released − λ)²/4λ, for the mean relaxation energy λ, where the two are within twofold. A capture is inverted if it releases more than the final charge's relaxation energy. Light's energies are vertical ones, between the level and that band's edge. They're given where they lie in the gap and both charges keep the carrier on the defect, and don't show that it glows. A width is at half height, for a Gaussian. It takes one vibration along the line for all those in the cell, and so is narrower than they would give wherever soft and stiff ones both take part. A cross-section is for direct capture by many phonons alone, into one final structure, and is the coefficient over √(3kT/m), with the density-of-states mass. It leaves out capture through excited or hydrogen-like states, other vibrations, Auger capture and light, so a real one can be far larger. The carrier is taken to be in its band, though many oxides trap holes by themselves. A host's atom between the sites, with an empty site beside it, has sometimes just swung aside by about 1 Å, with its bonds whole. A small v is a vacancy.", "notes_with_values_in_HSE06_unless_they_name_another_method": ["In this host HSE06 traps a hole with no defect, about 0.11 eV from its band's edge. So a defect binds one only by as much as its level is deeper than that.", "Some of these results are doubtful; see the notes after them."], "band_gap_eV": {"HSE06": 5.72, "DD-r²SCAN": 6.58, "HISS": 6.58, "r²SCAN": 4.59}, "level_above_valence_band_eV": {"HSE06": 0.38, "DD-r²SCAN": 0.9, "HISS": 0.96}, "distance_between_the_minima_u½Å": {"HSE06": 3.15, "DD-r²SCAN": 3.24, "HISS": 3.33}, "longest_move_of_an_atom_Å": {"HSE06": 0.21, "DD-r²SCAN": 0.22, "HISS": 0.24}, "part_of_each_relaxation_energy_from_ions_beyond_the_cell_eV": 0.28, "states": [{"charge": 2, "net_spin_μB": 1, "structure_in_HSE06": "One Mg lies 0.40 Å from a 7-fold site of Hf, with 7 O at 1.98 to 2.54 Å. One Sc lies on a 7-fold site of Hf, with 6 O at 2.05 to 2.22 Å. Those two atoms are 3.59 Å apart. Of the host's other atoms, these have drawn together: O–O from 2.79 to 1.31 Å."}, {"charge": 1, "net_spin_μB": 2, "structure_in_HSE06": "One Mg lies 0.34 Å from a 7-fold site of Hf, with 7 O at 1.98 to 2.48 Å. One Sc lies on a 7-fold site of Hf, with 6 O at 2.05 to 2.21 Å. Those two atoms are 3.64 Å apart. Of the host's other atoms, these have drawn together: O–O from 2.79 to 1.31 Å."}], "electron_capture": {"reaction": "Mg_Hf–Sc_Hf(+2) + e⁻ → Mg_Hf–Sc_Hf(+1)", "centre": "attractive", "energy_released_eV": {"HSE06": 5.34, "DD-r²SCAN": 5.68, "HISS": 5.61}}, "hole_capture": {"reaction": "Mg_Hf–Sc_Hf(+1) + h⁺ → Mg_Hf–Sc_Hf(+2)", "centre": "repulsive", "energy_released_eV": {"HSE06": 0.38, "DD-r²SCAN": 0.9, "HISS": 0.96}}, "agreement_between_methods": {"the_level_lies": {"in the gap's lower half": "HSE06, DD-r²SCAN and HISS"}}, "atoms_in_HSE06": {"bonds_and_near_distances_that_change_most_Å_from_+2_to_+1": ["Hf2–O9 2.260 → 2.037", "O15–Hf2 2.124 → 2.289", "O7–Mg1 2.113 → 2.257", "Hf1–O9 2.214 → 2.073", "O5–Mg1 2.095 → 2.206", "O13–Hf3 2.261 → 2.165"], "columns": "atom | place at x = 0, in Å from the defect's middle | move to x = 1, in Å | moments at x = 0 and 1, in μB | Bader charges likewise", "nearest_atoms": ["Mg1 | -0.28 -1.17 1.33 | 0.18 -0.10 0.01 | 0.00 0.01 | 1.76 1.77", "Sc1 | 0.28 1.17 -1.33 | 0.00 0.00 0.00 | 0.00 0.00 | 2.15 2.15", "O1 | -0.67 -2.53 -0.05 | 0.02 -0.02 0.00 | 0.00 0.00 | -1.44 -1.44", "O2 | 1.67 -0.24 -1.86 | 0.00 -0.01 0.00 | 0.07 0.07 | -1.33 -1.34", "O3 | -0.20 2.65 -2.66 | 0.00 0.01 0.00 | 0.00 0.00 | -1.40 -1.40", "O4 | -1.08 -2.57 2.62 | 0.01 -0.01 0.01 | 0.01 0.00 | -1.44 -1.44", "O5 | -1.02 0.05 -0.20 | 0.03 -0.01 0.01 | -0.01 0.01 | -1.45 -1.44", "O6 | -0.69 0.10 -2.88 | 0.00 0.01 0.00 | 0.00 0.00 | -1.40 -1.40", "O7 | -1.46 0.14 2.50 | 0.01 -0.01 0.01 | 0.00 0.00 | -1.45 -1.44", "O8 | 2.10 2.13 -0.74 | 0.00 0.00 0.00 | 0.77 0.76 | -0.86 -0.86", "O9 | 1.64 -2.05 1.79 | 0.14 0.03 -0.04 | 0.79 0.02 | -0.86 -1.40", "O10 | -0.58 2.73 -0.01 | 0.01 -0.01 0.00 | 0.01 0.01 | -1.39 -1.40", "O11 | 1.18 0.51 1.67 | -0.01 0.09 0.02 | -0.40 0.43 | -0.44 -0.43", "O12 | 1.16 0.17 2.94 | 0.00 -0.01 -0.01 | -0.43 0.40 | -0.46 -0.48", "O13 | 1.31 -2.77 4.22 | -0.01 -0.02 0.10 | 0.08 0.00 | -1.32 -1.37", "Hf1 | 2.70 -1.44 3.63 | -0.05 -0.04 -0.08 | -0.01 0.01 | 2.74 2.74", "Hf2 | 3.00 -3.65 0.94 | -0.09 0.12 0.04 | 0.01 0.00 | 2.78 2.77", "O14 | 1.31 2.29 4.29 | 0.00 0.00 0.00 | -0.06 0.05 | -1.33 -1.34", "O15 | 4.03 -5.09 -0.23 | 0.02 -0.02 0.00 | 0.00 0.00 | -1.40 -1.41", "Hf3 | 2.10 -3.58 6.19 | -0.01 0.01 0.00 | 0.00 0.00 | 2.78 2.78"]}, "host_crystal": {"primitive_cell_Å": ["5.1136 0.0000 -0.0068", "0.0000 5.1816 0.0000", "-0.8647 0.0000 5.2237"], "supercell_matrix": [[-1, 2, -1], [1, 2, 1], [2, -1, -1]], "nearest_image_Å": 12.4, "means_over_directions_in_r²SCAN": {"optical_permittivity": 4.55, "static_permittivity": 17.6, "mean_longitudinal_optical_phonon_meV": 83}, "masses_of_one_band_and_valley_in_HSE06": {"electron": {"density_of_states": 1.6, "harmonic_mean": 1.3}, "hole": {"density_of_states": 3.1, "harmonic_mean": 2.7}}}, "notes_on_the_results": {"notes_with_values_in_HSE06_unless_they_name_another_method": ["In the search for starts Mg_Hf–Sc_Hf(+2) had another spin within 0.1 eV, so its spin is undecided.", "Mg_Hf–Sc_Hf(+2) has opposed moments, and may be a broken-symmetry stand-in for its true spin state.", "In the search for starts Mg_Hf–Sc_Hf(+1) had another spin within 0.1 eV, so its spin is undecided.", "When the lowest Mg_Hf–Sc_Hf(+1) was given a hole, it relaxed to a state 0.26 eV above the lowest Mg_Hf–Sc_Hf(+2).", "In HSE06, DD-r²SCAN and HISS the carrier couldn't be followed, since in HSE06 another atom's moment also reverses between the two states, so there are no curves.", "In r²SCAN a carrier spread over the cell on relaxing, so there are no values.", "With no defect, this host traps two holes in HSE06 as an O–O bond, and this level is little deeper than that, if at all. "]}, "run_times": ["HSE06 relaxation and search for lower electronic states in our DFT code, 4 runs (144 atoms): 41 to 59 s each on one H100.", "HSE06 in our DFT code: both charges' relaxations, the points of both curves, and the searches for lower electronic states (144 atoms): 398 s on one H100.", "HSE06 relaxation of the perfect supercell, and band edges in the primitive cell, in our DFT code (144 atoms): 19 s on one H200.", "HSE06 electron–phonon couplings with the band edges in our DFT code (144 atoms): 128 s on one H100.", "DD-r²SCAN in our DFT code: both charges' relaxations, the points of both curves, and the searches for lower electronic states (144 atoms): 468 s on one H100.", "DD-r²SCAN relaxation of the perfect supercell, and band edges in the primitive cell, in our DFT code (144 atoms): 17 s on one H200.", "HISS in our DFT code: both charges' relaxations, the points of both curves, and the searches for lower electronic states (144 atoms): 455 s on one H100.", "HISS relaxation of the perfect supercell, and band edges in the primitive cell, in our DFT code (144 atoms): 49 s on one H200.", "r²SCAN in our DFT code: both charges' relaxations, the points of both curves, and the searches for lower electronic states (144 atoms): 2,329 s on 32 vCPUs (Intel Xeon 6975P-C).", "r²SCAN relaxation of the perfect supercell, and band edges in the primitive cell, in our DFT code (144 atoms): 20 s on 32 vCPUs (AMD EPYC)."]}